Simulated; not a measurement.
{"formula": "CdBeS2", "space_group": "Pna2_1", "property": "point defect", "of": {"defect": "S on Cd's site"}, "method": {"name": "DD-RSH-CAM supercell at one k-point, with the atoms held where r²SCAN left them after a search in PBEsol, and corrected for its size", "program": "VASP 6.6.1, with our DFT code for the band gap and the permittivities, and pydefect 0.10.1 for the correction"}, "notes": ["Charges from +4 to −2 were calculated, in a supercell of 64 atoms whose images lie 11.8 Å apart. There, at one mean-value k-point, away from Γ, VASP relaxed 26 defect structures with PBEsol, and then, with r²SCAN, the best at each charge that the defect held. A relaxation stops, often at its first step in the second functional, once it is predicted to gain under 4 meV more in the first or 8 meV in the second, and that gain is counted. One that runs out of steps may have up to 50 meV left. The size correction (after Kumagai and Oba) uses a static permittivity of 8.5 to 9.1 by axis.", "Only the nearest neighbours are listed, so longer bonds may be left out.", "The remaining notes are on the crystal's structure and ground state.", "The gap in r²SCAN is typically 20 to 30% too narrow, by our tests."], "caution": "Some of these results are doubtful; see the notes after them.", "values": {"host_band_gap_eV": 4.15, "stable_charges": [2, 1, 0, -1, -2], "transition_levels": [{"charges": "+2/+1", "above_valence_band_eV": 0.27, "below_conduction_band_eV": 3.88}, {"charges": "+1/0", "above_valence_band_eV": 1.34, "below_conduction_band_eV": 2.81}, {"charges": "0/-1", "above_valence_band_eV": 2.18, "below_conduction_band_eV": 1.97}, {"charges": "-1/-2", "above_valence_band_eV": 2.51, "below_conduction_band_eV": 1.64}]}, "structure": {"cell": {"a": 6.443, "b": 7.657, "c": 6.196}, "sites": [["Cd", "4a", 0.0892, 0.1223, 0], ["Be", "4a", 0.0707, 0.6257, 0.0008], ["S", "4a", 0.0502, 0.596, 0.6592], ["S", "4a", 0.1111, 0.1543, 0.5927]], "relaxed_in": "r²SCAN", "starting_structure": "a calculated one from the Alexandria database"}, "ground_state": {"method": "r²SCAN", "program": "our DFT code", "energy_above_hull_meV_per_atom": 31, "magnetic_order": "none"}, "notes_on_the_results": {"notes": ["VASP then ran DD-RSH-CAM on five of the defect's structures and on the perfect cell, with the atoms held. Those are the states that were stable in r²SCAN or might become so, and the hybrid hasn't tested any other charge. The valence-band top is the perfect cell's highest level, moved by r²SCAN's step from its k-point to the true top, and the gap of 4.1 eV is DD-RSH-CAM's by our DFT code. DD-RSH-CAM's share of exact exchange falls from 100% at short range to 19% at long range, which is the inverse of the crystal's electronic permittivity, and is half way between at 0.4 Å.", "As the Fermi level rises through the gap, the defect's charge goes from +2 to +1, then 0, then −1, then −2. (+2/+1) lies 0.27 eV above the valence-band top and 3.88 eV below the conduction-band bottom. (+1/0) lies 1.34 eV above the valence-band top and 2.81 eV below the conduction-band bottom. (0/−1) lies 2.18 eV above the valence-band top and 1.97 eV below the conduction-band bottom. (−1/−2) lies 2.51 eV above the valence-band top and 1.64 eV below the conduction-band bottom.", "Counting from the valence-band top, the study from r²SCAN's energies, in HSE06's gap of 3.6 eV, has (+2/+1) at 0.18 eV; (+1/0) at 0.97 eV; (0/−1) at 1.92 eV; (−1/−2) at 2.21 eV. That puts (+2/+1) 3.41 eV, (+1/0) 2.62 eV, (0/−1) 1.67 eV and (−1/−2) 1.39 eV below HSE06's conduction-band bottom.", "At a charge of +2, it has 4 S at 2.04 to 2.73 Å, where Cd had 4 S at 2.54 Å. At a charge of +1, with one unpaired electron and 76% of the atoms' spin on two S, it has 2 S at 2.11 Å, where Cd had 4 S at 2.54 Å (of which 2 S are now 2.96 to 2.99 Å away), and lies 0.5 Å off the site. At a charge of 0, it has 3 S at 2.18 to 2.58 Å, where Cd had 4 S at 2.54 Å (of which 1 S is now 3.43 Å away), and lies 0.9 Å off the site. At a charge of −1, with one unpaired electron and 58% of the atoms' spin on one S, it has 2 S at 2.08 to 2.69 Å, where Cd had 4 S at 2.54 Å (of which 2 S are now 2.96 to 3.46 Å away), and lies 1.0 Å off the site. At a charge of −2, it has 1 Be at 2.02 Å and 2 S at 2.17 to 2.58 Å, where Cd had 4 S at 2.54 Å (of which 2 S are now 3.35 to 3.44 Å away), and lies 1.2 Å off the site, and one Be atom has moved 0.7 Å towards the defect's site.", "That near the valence-band top, and at so high a charge, (+2/+1) may not lie in the gap at all, given the error of the correction for the cell's size."], "on_the_method": {"known_error": "This sort of defect wasn't checked systematically, but donors' levels deeper than 0.1 eV were 0.4 eV from measured ones on average, and anion vacancies' 0.2 eV."}}, "run_times": {"this_property": ["Our DFT code, r²SCAN DFPT permittivity and Born charges with their ground state (16 atoms, 36 k-points, further k-points of its own for the field's response): 21 s on 16 vCPUs (AMD EPYC).", "Our DFT code, RPA@r²SCAN dielectric matrix at one q-point with its ground state (16 atoms, 2 k-points, 1,275 empty bands, 150 eV screening cutoff): 27 s on 16 vCPUs (AMD EPYC).", "Our DFT code, DD-RSH-CAM single point (16 atoms, 3×3×3 k-mesh): 47 s on 16 vCPUs (AMD EPYC).", "Our DFT code, r²SCAN single point (16 atoms, 36 k-points): 12 s on 4 vCPUs (AMD EPYC).", "Our DFT code, HSE06 single point (16 atoms, 3×3×3 k-mesh): 41 s on 16 vCPUs (AMD EPYC).", "Our DFT code, r²SCAN single point with band energies (16 atoms, 64 k-points, bands at 4 k-points): 17 s on 4 vCPUs (AMD EPYC).", "Our DFT code, r²SCAN DFPT Γ-point phonons, permittivity and Born charges with their ground state (16 atoms, 36 k-points, further k-points of its own for the field's response): 2.8 min on 4 vCPUs (Intel Xeon 6975P-C).", "pydefect, finite-size charge corrections, 29 runs: 2 to 3 s each on 4 vCPUs, summing to 61 s.", "Its runs, timed or not, include those on the perfect crystal, and the semilocal search for the defect's structures."]}}